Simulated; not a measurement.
{"material": "amorphous Ge₄₁As₂₀Te₃₁Se₈", "nominal_atomic_percent": {"As": 20.0, "Ge": 41.0, "Se": 8.0, "Te": 31.0}, "how_its_cells_were_made": "A learned potential (a NEP) cooled 6 melts of about 100 atoms (starting temperature 1200 K) at 0.7 K/ps, under 0.3 GPa, and another, PET-MAD, annealed them. VASP, in r²SCAN+rVV10 without spin, then relaxed each glass's atoms and volume at 0 K. The melts were cooled under a load, which was chosen to bring six trial glasses near their measured densities. So fast a quench leaves more disorder than a real glass has, and the composition may really crystallise or unmix.", "cell": "Number 1 of 6. One cell's values scatter about the glass's.", "atoms_in_the_cell": {"As": 20, "Ge": 41, "Se": 8, "Te": 31}, "structure": {"method": "A learned potential's quench, last relaxed in r²SCAN+rVV10 by our DFT code.", "cubic_cell_side_angstrom": 14.2, "positions_angstrom": {"As": [[8.1, 11.47, 9.95], [4.63, 13.64, 11.29], [12.3, 11.42, 6.15], [1.49, 12.72, 5.77], [7.13, 2.23, 13.18], [10.08, 0.41, 12.96], [7.03, 12.24, 3.7], [4.28, 8.35, 7.26], [8.31, 0.98, 11.4], [1.48, 1.85, 3.92], [4.77, 12.22, 4.73], [13.36, 13.61, 5.97], [2.19, 0.83, 6.04], [5.93, 0.14, 7.41], [5.06, 13.24, 0.7], [3.48, 4.99, 12.08], [5.56, 7.73, 9.33], [8.42, 12.98, 5.63], [4.41, 4.03, 6.11], [5.17, 11.96, 7.23]], "Ge": [[7.62, 3.41, 7.42], [2.39, 9.04, 3.07], [14.05, 8.27, 8.75], [10.68, 5.4, 5.26], [4.65, 6.46, 5.7], [2.42, 8.31, 8.94], [0.92, 12.42, 14.06], [6.66, 0.02, 2.28], [3.84, 4.24, 8.52], [1.32, 1.74, 12.87], [4.71, 1.0, 9.39], [13.52, 10.33, 3.59], [11.02, 10.77, 8.24], [7.02, 13.08, 11.45], [11.19, 1.0, 3.37], [11.68, 2.96, 13.45], [5.22, 9.61, 13.32], [5.08, 0.85, 13.27], [12.3, 5.87, 11.32], [6.63, 5.78, 12.21], [4.54, 0.39, 5.37], [12.87, 0.41, 11.44], [7.09, 6.68, 5.79], [10.35, 11.73, 4.73], [13.21, 2.2, 4.45], [5.07, 7.01, 1.43], [3.54, 6.28, 9.89], [9.44, 7.32, 12.93], [14.15, 6.83, 4.22], [12.99, 2.94, 6.83], [9.43, 10.87, 12.06], [9.69, 9.35, 4.28], [1.01, 4.12, 12.23], [11.07, 4.31, 7.52], [12.88, 9.62, 11.68], [8.44, 0.85, 0.62], [9.61, 6.58, 1.26], [11.24, 12.64, 11.75], [3.36, 11.16, 2.08], [2.17, 3.9, 5.09], [3.73, 6.97, 3.47]], "Se": [[0.1, 7.75, 11.29], [5.73, 9.26, 1.59], [7.29, 8.21, 12.16], [13.72, 4.11, 10.35], [9.68, 2.83, 8.69], [7.76, 5.89, 7.91], [10.62, 8.81, 11.17], [2.62, 10.61, 13.95]], "Te": [[7.09, 11.84, 13.83], [9.97, 13.15, 9.05], [1.27, 13.79, 11.28], [6.07, 3.26, 9.72], [7.52, 9.25, 5.72], [1.14, 9.29, 5.39], [10.08, 2.74, 1.62], [0.91, 12.46, 2.68], [3.31, 7.15, 13.61], [7.01, 5.39, 0.74], [13.5, 10.95, 9.49], [11.56, 7.89, 5.47], [5.54, 2.02, 3.58], [9.55, 9.17, 1.7], [13.11, 0.72, 8.21], [9.23, 5.03, 11.68], [12.4, 4.56, 3.39], [2.67, 12.05, 8.11], [13.72, 4.91, 0.01], [0.14, 8.29, 1.85], [4.16, 9.77, 10.36], [3.19, 2.03, 0.45], [12.68, 10.99, 13.86], [13.33, 0.89, 14.16], [2.01, 5.16, 2.84], [11.36, 6.52, 8.82], [9.36, 1.18, 5.23], [8.41, 5.36, 3.96], [2.4, 2.24, 9.36], [0.63, 4.83, 6.98], [10.96, 12.79, 2.4]]}}, "density": {"method": "The volume that VASP's r²SCAN+rVV10 gave after the learned potential's quench.", "known_error": "It was about 4% under the measured density in 32 chalcogenide glasses and films.", "g_per_cm3": 5.26}, "thermal_conductivity": {"method": "Calculated by the harmonic theory of Allen and Feldman, in r²SCAN+rVV10 without spin, by our plane-wave PAW DFT code. That relaxed the cell's atoms again at its volume, to 0.003 eV/Å, and found its force constants by perturbation theory, at 300 eV and Γ. They were interpolated to 4×4×4 wavevectors. The long-ranged forces of the Born charges are left out in this cell, and the levels there are smeared by 0.05 eV. A mode's diffusivity sums its couplings to the others by the heat flux, and we gave that sum's delta function a Gaussian's standard deviation of 0.39 meV, which is four spacings of the lower half of the modes. The modes have Bose–Einstein statistics, and the structure is frozen at every temperature. Anharmonicity, the long free paths of sound waves, any electrons' heat and a film's interfaces are left out.", "known_error": "It usually reads low, and it failed its check on changes. For about 35 chalcogenide glasses and films at room temperature, it gave a median of about 0.75 of the measured value, and 0.6 to 1.15 for eight in ten. Most bulk selenides read about 0.7, as did Ge₂Sb₂Te₅, the best-measured film, while one laboratory's films and two Te-rich glasses mostly read high. It followed the changes among bulk Ge–Ga–Se glasses, but among like tellurides it did worse than assuming none. Other temperatures are unchecked, and many such glasses soften or crystallise below 600 K.", "at_300_k_w_per_m_k": 0.166, "along_x_y_and_z_at_300_k_w_per_m_k": [0.181, 0.149, 0.167], "by_temperature_w_per_m_k": {"100 K": 0.151, "150 K": 0.16, "200 K": 0.163, "250 K": 0.165, "300 K": 0.166, "400 K": 0.167, "500 K": 0.167, "600 K": 0.168}, "notes_on_the_results": {"cautions": ["Its response to a field was very uneven, or off by over 10% by the program's estimate, so it was run again without the field."]}}, "run_times": ["r²SCAN+rVV10 relaxation, perturbation theory with a field and Allen–Feldman sums in our DFT code (100 atoms): 1,086 s on 16 vCPUs (AMD EPYC).", "r²SCAN+rVV10 relaxation, perturbation theory and Allen–Feldman sums in our DFT code (100 atoms): 824 s on 16 vCPUs (AMD EPYC)."]}